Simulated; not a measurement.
{"formula": "Ba4Hf3O10", "space_group": "I4/mmm", "property": "Seebeck coefficient against doping and temperature", "of": {"carriers": "holes"}, "method": {"name": "Boltzmann equation at a constant relaxation time, on HSE06's bands with spin–orbit coupling, as our own script fitted them to its levels and r²SCAN's", "program": "The DFT code and BoltzTraP2 26.3.1", "known_error": "In our only tests with gaps over 1 eV in r²SCAN, on three oxides and TiCoSb, whose gaps reach 2.2 eV, it fell short of all 14 measured coefficients, typically by a third. Our checks add no k-points between the lines that a note describes, so a value can occasionally be off by several times what they show, above all where many bands cross near an edge, as in a supercell."}, "notes": ["Each mass is that of one parabolic band with as many holes and the same conductivity or Seebeck coefficient.", "The values without an axis are for grains of all orientations side by side.", "While one sign of carrier conducts, the coefficient depends on how the relaxation time changes with energy, and not on its length. The second set of values has scattering in proportion to the density of states, which in doped crystals missed measurements by more, nearly always falling short, and sometimes had the wrong sign.", "Doping only moves the Fermi level in the static crystal's bands, which is crude at 10²¹ per cm³. Phonon drag and polarons are left out, and whether the crystal can be so doped or so heated isn't calculated.", "The remaining notes are on the crystal's structure and ground state.", "The gap in r²SCAN is typically 20 to 30% too narrow, by our tests."], "caution": "Some of these results are doubtful; see the notes after them.", "values": {"net_doping_per_cm3": [1e+18, 1e+19, 1e+20, 1e+21], "seebeck_coefficient_microvolt_per_K": {"300 K": [764, 565, 369, 178], "600 K": [824, 626, 427, 229], "900 K": [860, 661, 463, 265]}, "seebeck_coefficient_with_scattering_by_density_of_states_microvolt_per_K": {"300 K": [677, 479, 288, null], "600 K": [788, 590, 392, 203], "900 K": [828, 630, 432, 236]}, "seebeck_coefficient_by_axis_microvolt_per_K": {"a": {"300 K": [766, 568, 371, 175], "600 K": [823, 624, 426, 228], "900 K": [862, 664, 466, 268]}, "c": {"300 K": [757, 559, 364, 187], "600 K": [828, 629, 431, 233], "900 K": [null, null, null, null]}}, "conductivity_over_relaxation_time_1e18_per_ohm_m_s": {"300 K": [0.009, 0.09, 0.89, 8.3], "600 K": [0.0076, 0.076, 0.76, 7.4], "900 K": [0.0067, 0.067, 0.67, 6.5]}, "conductivity_over_relaxation_time_by_axis_1e18_per_ohm_m_s": {"a": {"300 K": [0.0095, 0.095, 0.94, 9.0], "600 K": [0.008, 0.08, 0.79, 7.7], "900 K": [0.007, 0.07, 0.7, 6.8]}, "c": {"300 K": [0.0081, 0.081, 0.79, 7.1], "600 K": [0.0069, 0.069, 0.69, 6.8], "900 K": [null, null, null, null]}}, "fermi_level_below_the_valence_band_top_eV": {"300 K": [-0.16, -0.1, -0.04, 0.03], "600 K": [-0.38, -0.26, -0.14, -0.01], "900 K": [-0.61, -0.44, -0.26, -0.07]}, "conductivity_mass_in_electron_masses": {"300 K": [3.1, 3.1, 3.2, 3.4], "600 K": [3.7, 3.7, 3.7, 3.8], "900 K": [4.2, 4.2, 4.2, 4.3]}, "seebeck_mass_in_electron_masses": {"300 K": [8.1, 8.1, 8.1, 7.9], "600 K": [6.5, 6.5, 6.4, 6.2], "900 K": [5.7, 5.7, 5.7, 5.5]}, "highest_power_factor_over_relaxation_time_1e10_W_per_m_K2_s": {"300 K": 26, "600 K": 39, "900 K": 46}, "doping_at_that_power_factor_per_cm3": {"300 K": 1e+21, "600 K": 1e+21, "900 K": 1e+21}, "seebeck_coefficient_at_that_power_factor_microvolt_per_K": {"300 K": 178, "600 K": 229, "900 K": 265}, "gap_of_these_bands_eV": 5.16}, "structure": {"cell": {"a": 4.175, "c": 30.163}, "sites": [["Ba", "4e", 0, 0, 0.2963], ["Ba", "4e", 0, 0, 0.4312], ["Hf", "2a", 0, 0, 0], ["Hf", "4e", 0, 0, 0.1394], ["O", "4c", 0, 0.5, 0], ["O", "4e", 0, 0, 0.0693], ["O", "4e", 0, 0, 0.2082], ["O", "8g", 0, 0.5, 0.1386]], "relaxed_in": "r²SCAN", "starting_structure": "a calculated one from the Alexandria database"}, "ground_state": {"method": "r²SCAN", "program": "dft", "energy_above_hull_meV_per_atom": 0, "magnetic_order": "none"}, "notes_on_the_results": {"notes": ["The bands are r²SCAN's, corrected by a fit to HSE06's own levels at 36 k-points. Near the edges the fit misses a point that is left out of it by about 5 meV, on average.", "The bands have a gap of 5.16 eV, against a gap of 4.18 eV in r²SCAN with spin–orbit coupling.", "The sums count the calculated bands' states within 1.2 eV of the band edges, with BoltzTraP2's limit on the Fermi function's argument (fd._FD_XMAX) set to 60. For the second set, our script finds the mean squared velocity at each energy in bins of 0.005 meV, on up to eight randomly shifted k-meshes.", "BoltzTraP2 interpolated the bands from 222 k-points that symmetry leaves distinct, and misses further points near the edges by about 3 meV. The crystal's lattice planes lie up to 15.1 Å apart, so each k-point near a band edge was put on a line of 12 across the zone, at right angles to those planes. As a check, the sums were repeated with lines of half as many, and with a Fourier series that is smoother from one line to the next, each time with other random shifts. That changes the given tables of Seebeck coefficients and conductivities by 5% or less, with a coefficient's size taken as at least 86 μV/K and at most 500. Any that it changes by over 5%, or doesn't give, is null, as is an axis's coefficient wherever its conductivity is. So is any mass or power factor that rests on one, or itself changes by over 10%, or whose best doping isn't settled.", "The highest power factor is sought among the dopings of 10¹⁷ to 10²¹ per cm³ that give the coefficient the carriers' own sign, and leave the Fermi level within 0.5 eV of the gap. At 300, 600 and 900 K it is still rising at one of those limits."]}, "run_times": {"this_property": ["r²SCAN+SOC single point with band energies, 6 runs (17 atoms, 49 k-points): from 14 s (bands at 6 k-points) to 5.5 min (bands at 81 k-points) on 16 vCPUs, summing to 12 min.", "Gaussian-process model of a hybrid's correction to the bands, 3 runs: 1 to 2 s each on 4 vCPUs (AMD EPYC), summing to 4 s.", "HSE06+SOC single point with band energies, 5 runs (17 atoms, 25 k-points, bands at 6 k-points, light settings): 84 s to 1.8 min each on 32 vCPUs (AMD EPYC), summing to 7.8 min.", "BoltzTraP2, band interpolation and Boltzmann transport, 3 runs (17 atoms, 22 bands): from 27 s to 31 s (both of those: 222 irreducible k-points) on 4 vCPUs (AMD EPYC), summing to 85 s.", "Together these used 7.5 vCPU-hours."]}}